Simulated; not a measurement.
{"formula": "Pb2Zr3S8", "space_group": "C2/m", "property": "orbital make-up of the electronic states", "method": {"name": "r²SCAN+rVV10, with Löwdin's projections of the states", "program": "our DFT code", "known_error": "In our tests on 61 crystals, our DFT code and VASP agreed within 0.05 eV on a centre and 1 point on a share nine times in ten, but another choice of orbitals often changes a share by 10 to 60% of itself, and typically moves a centre by 0.1 eV, or by 0.3 for an early metal's d and 0.7 for a metal's p."}, "notes": ["Our DFT code projects the states on free atoms' orbitals, made orthogonal by Löwdin's method, and our own script averages over energy, so counts and shares are approximate.", "A shell's centre is the mean energy of the middle 80% of its filled states, over all its element's atoms, and its marks are the means around their 10% and 90% points. Its count includes its share of the bonds, so a formally empty shell has one too.", "Energies are from the valence-band top, and states are counted down to −17 eV. A shell may have gaps between its marks, so its centre is a mean and needn't be a level. Weight in a distant band can pull a mark far out, and the centre too.", "The shares of the highest filled and the lowest empty state are means over any states that are degenerate with them. Those within 0.3 eV can differ, since a flatter band nearby can outweigh that state.", "The rest of the states lies in shells that aren't named, such as most elements' outer s, or in no orbital, as between the atoms. Most metals' empty p shells aren't projected on, so their neighbours' counts and shares take in part of that weight.", "These states are calculated without spin–orbit coupling, which would split Pb 6p."], "caution": "The crystal's structure or ground state is in some doubt; see the notes after the results.", "values": {"filled_shells": {"Pb 6s": {"electrons_per_atom": 1.9, "centre_eV": -6.78, "lower_mark_eV": -9.4, "upper_mark_eV": -1.1}, "Pb 6p": {"electrons_per_atom": 1.4, "centre_eV": null, "lower_mark_eV": null, "upper_mark_eV": -1.5}, "Zr 4d": {"electrons_per_atom": 2.6, "centre_eV": null, "lower_mark_eV": null, "upper_mark_eV": -1.3}, "S 3p": {"electrons_per_atom": 4.7, "centre_eV": -2.34, "lower_mark_eV": -4.0, "upper_mark_eV": -0.7}}, "shares_within_0.3_eV_of_the_valence_band_top_percent": {"S 3p": 80, "Pb 6s": 11, "Zr 4d": 5, "Pb 6p": 1, "the rest": 2}, "shares_within_0.3_eV_of_the_conduction_band_bottom_percent": {"Zr 4d": 76, "S 3p": 10, "Pb 6p": 8, "the rest": 5}, "shares_of_the_highest_filled_state_percent": {"S 3p": 80, "Pb 6s": 13, "Zr 4d": 5, "the rest": 2}, "shares_of_the_lowest_empty_state_percent": {"Zr 4d": 81, "Pb 6p": 9, "S 3p": 6, "the rest": 5}}, "structure": {"cell": {"a": 14.096, "b": 7.501, "c": 6.518, "beta": 108.08}, "sites": [["Pb", "4i", 0.2667, 0, 0.8384], ["Zr", "2a", 0, 0, 0], ["Zr", "4h", 0, 0.2609, 0.5], ["S", "4i", 0.1045, 0, 0.3988], ["S", "4i", 0.3855, 0, 0.5468], ["S", "8j", 0.108, 0.2354, 0.8976]], "relaxed_in": "r²SCAN+rVV10", "starting_structure": "a calculated one from the Alexandria database"}, "ground_state": {"method": "r²SCAN+rVV10", "program": "our DFT code", "energy_above_hull_meV_per_atom": 35, "magnetic_order": "none"}, "notes_on_the_results": {"notes": ["Part of Pb 6p lies far down, among the s bands, which pull its lower mark down to −12.2 eV, and can pull its centre too, which comes out at −4.42 eV, so neither is given as a value.", "Part of Zr 4d lies far down, among the s bands, which pull its lower mark down to −10.2 eV, and can pull its centre too, which comes out at −3.40 eV, so neither is given as a value.", "The remaining notes are on the crystal's structure and ground state.", "Spin–orbit coupling narrows the gap in r²SCAN+rVV10 little, if at all. In our tests on such compounds of Pb, Bi or Po, that gap was typically 20 to 30% narrower than HSE06's, which may itself be too wide."]}, "run_times": {"this_property": ["Our DFT code, r²SCAN+rVV10 single point with density of states (13 atoms, 4×4×4 k-mesh, 9×9×9 k-mesh for the density of states): 42 s on 16 vCPUs (Intel Xeon)."]}}